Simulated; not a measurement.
{"formula": "AgGaSeS", "space_group": "I2_12_12_1", "property": "Pockels effect", "method": {"name": "r²SCAN perturbation theory for χ⁽²⁾, the Raman tensors, the Born charges and the vibrations at Γ, in a clamped cell at 0 K and at low optical frequency", "program": "The DFT code, with our own scripts for combining those by Veithen, Gonze and Ghosez's formula", "known_error": "In our tests on three crystals whose gaps in r²SCAN are under 1.5 eV, CdSe's r was 0.9 times the measured one, GaAs's 1.4 times, and CuCl's had the wrong sign."}, "notes": ["r is in Voigt's notation, with x, y and z along a, b and c. Symmetry gives the entries that aren't listed, and all change sign in the inverted crystal.", "Each largest value is over all polarisations of the light and directions of the field. The field's sense, which isn't given, is the one that makes r positive, and its parts' signs follow that.", "A field E changes the refractive index n by −n³rE/2.", "The remaining notes are on the crystal's structure and ground state.", "r²SCAN puts Cu's and Ag's filled d levels too high, so such a compound's gap is typically 0.6 to 1.1 eV too narrow, and can close."], "structure": {"cell": {"a": 5.77, "b": 5.988, "c": 10.69}, "sites": [["Ag", "4c", 0, 0.25, 0.1057], ["Ga", "4c", 0, 0.25, 0.6228], ["Se", "4a", 0.2737, 0, 0.25], ["S", "4b", 0.25, 0.5466, 0]], "relaxed_in": "r²SCAN", "starting_structure": "a calculated one from the Open Quantum Materials Database"}, "values": {"largest_r_pm_per_V": 3.7, "largest_n3r_pm_per_V": 67.7, "largest_n3r_over_the_permittivity_along_the_field_pm_per_V": 6.82, "of_the_largest_r": {"light_polarised": "at θ = 52° from z and φ = 56° from x", "field": "at θ = 60° from z and φ = 26° from x", "electrons_part_pm_per_V": 2.36, "ions_part_pm_per_V": 1.34, "clamped_permittivity_along_the_field": 9.94, "vibrations_that_give_most": [{"frequency_cm-1": 212, "part_pm_per_V": 0.37, "kinetic_energy": "83% on S and 16% on Ag"}, {"frequency_cm-1": 152, "part_pm_per_V": 0.26, "kinetic_energy": "81% on Se and 12% on Ag"}, {"frequency_cm-1": 87, "part_pm_per_V": 0.26, "kinetic_energy": "52% on Ag, 35% on Ga and 10% on S"}]}, "r_pm_per_V": {"r41": 3.6, "r63": 3.18, "r52": 2.59}, "electrons_parts_pm_per_V": {"r41": 2.1, "r63": 2.07, "r52": 2.16}, "ions_parts_pm_per_V": {"r41": 1.49, "r63": 1.11, "r52": 0.44}, "refractive_indices_for_light_polarised": {"along a": 2.629, "along b": 2.662, "along c": 2.608}}, "ground_state": {"method": "r²SCAN", "program": "dft", "energy_above_hull_meV_per_atom": 4, "magnetic_order": "none"}, "notes_on_the_results": {"notes": ["The electrons' response keeps r²SCAN's own gap, which is about 1.3 eV on its k-mesh, though a mesh can miss the band edges. The cell is clamped, as above its acoustic resonances, so the part that a piezoelectric strain adds is left out.", "The product n³r is largest for about the same light and field as r.", "The ratio of n³r to the clamped permittivity along the field is largest for about the same light and field as r."]}, "run_times": {"this_property": ["r²SCAN DFPT Raman tensors and χ⁽²⁾ with their ground state (8 atoms, 4×4×4 k-mesh, 640-point k-mesh for the field's response in a reduced basis): 57 min on 16 vCPUs (AMD EPYC).", "r²SCAN DFPT Γ-point phonons, permittivity and Born charges with their ground state (8 atoms, 128 k-points, 480-point k-mesh for the field's response in a reduced basis): 12 min on 16 vCPUs (Intel Xeon).", "Together these used 18 vCPU-hours."]}}